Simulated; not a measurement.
{"formula": "CaCu2SiS4", "space_group": "I-42m", "property": "large polarons", "method": {"name": "r²SCAN, by Fröhlich's model and Feynman's solution of it, from the band masses, the Born charges and the vibrations at Γ", "program": "dft", "known_error": "In our tests on six simple semiconductors and halides, the electrons' coupling lay within 20% of the value that follows from measurements in five (listed by Devreese, arXiv:cond-mat/0004497) and was half of it in CuCl (whose measured phonon we took from memory), and holes, edges of d or f bands and compounds of Pb, Bi or Po weren't tested."}, "notes": ["Masses are in electron masses, at the polar phonons' energy from each band edge, and α is the Fröhlich coupling. The model leaves out short-range forces, which can trap a carrier whatever its α.", "Here k is in the reciprocal vectors of the cell that is given.", "The remaining notes are on the crystal's structure and ground state.", "r²SCAN puts Cu's and Ag's filled d levels too high, so such a compound's gap is typically 0.6 to 1.1 eV too narrow, and can close."], "caution": "Some of these results are doubtful; see the notes after them.", "structure": {"cell": {"a": 5.876, "c": 9.074}, "sites": [["Ca", "2a", 0, 0, 0], ["Cu", "4d", 0, 0.5, 0.25], ["Si", "2b", 0, 0, 0.5], ["S", "8i", 0.2064, 0.2064, 0.3614]], "relaxed_in": "r²SCAN", "starting_structure": "a calculated one from the Alexandria database"}, "values": {"electron_frohlich_coupling": null, "electron_polaron_binding_meV": null, "electron_polaron_mass_m_e": null, "hole_frohlich_coupling": 1.21, "hole_polaron_binding_meV": 41, "hole_polaron_mass_m_e": 1.1, "mean_longitudinal_polar_phonon_meV": 33}, "ground_state": {"method": "r²SCAN", "program": "dft", "energy_above_hull_meV_per_atom": 42, "magnetic_order": "none"}, "notes_on_the_results": {"notes": ["ε∞ is 6.14 and ε₀ is 9.87, and 1/ε∞ − 1/ε₀, as a mean over directions, is 0.0612. The longitudinal polar modes that screen most lie between 12 and 68 meV. One mean stands for them only roughly.", "Electrons, at the zone-boundary point k = (0, 0, 1): the conductivity mass is 0.94, and α uses ⟨√m⟩² = 0.97. Summed over the polar modes, α is 1.24, and with a mean phonon of 34 meV the length √(ħ/2mω) is 10.8 Å. The polaron is bound by 42.7 meV, and its mass is 1.2. None of these numbers for the electrons counts as a value, since in r²SCAN another valley at Γ, or a flat stretch of the band, lies within 0.05 eV of their edge, and the model leaves that out.", "Holes, at the zone-boundary point k = (0.5, 0.5, 0): the conductivity mass is 0.87, and α uses ⟨√m⟩² = 0.90. Summed over the polar modes, α is 1.21, and with a mean phonon of 34 meV the length √(ħ/2mω) is 11.2 Å. The polaron is bound by 41.4 meV, and its mass is 1.1."]}, "run_times": {"this_property": ["r²SCAN DFPT Γ-point phonons, permittivity and Born charges with their ground state (8 atoms, 5×5×5 k-mesh, further k-points of its own for the field's response): 14 s on 16 vCPUs (AMD EPYC).", "r²SCAN single point with band energies, 6 runs (8 atoms, 75 k-points): from 7 s (bands at 3 k-points) to 15 s (bands at 42 k-points) on 4 vCPUs (Intel Xeon), summing to 67 s.", "Together these used 8.2 vCPU-minutes."]}}